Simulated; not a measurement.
{"formula": "CrRhPt", "space_group": "C2/m", "property": "magnetic ground state among collinear orders", "method": {"name": "r²SCAN", "program": "dft", "known_error": "On metals of V to Ni other than oxides and halides in our tests, it told rightly whether a magnet has a net moment or is an antiferromagnet in 82 of 96, made strong magnets' net moments 14% too large on average, and gave moments to 13 of 22 that have no magnetic order. Its competing phases and elements may have used any of our builds. Put on one zero, their energies agreed within 0.13 meV per atom in nine of ten, but about one magnetic run in fifty ended in another state."}, "notes": ["The moments are spins alone, and a site's is that within a sphere whose radius is about 0.4 of its atom's shortest bond.", "The values with spin–orbit coupling rest on a further run, with no atom moved and the spins started along c. All the others leave it out.", "r²SCAN puts the magnetic metals Cr, Fe and Co too low in energy beside many of their compounds, so one that has been made can seem unstable, most of all where that element is among its competing phases.", "Plain r²SCAN's moments in the antiferromagnetic metals that we tested were about right where the measured ones are large, but 1 to 2 μB too high where those are about 2 μB or less. Plain r²SCAN also gives moments, small or large, to many metals that have no magnetic order.", "r²SCAN's large moments on Cr made several metals' volumes over 5% too large in our tests."], "caution": "Some of these results are doubtful; see the notes after them.", "structure": {"cell": {"a": 11.694, "b": 2.713, "c": 5.431, "beta": 103.44}, "sites": [["Cr", "4i", 0.0005, 0, 0.2589], ["Rh", "4i", 0.3395, 0, 0.4204], ["Pt", "4i", 0.341, 0, 0.9191]], "relaxed_in": "r²SCAN", "starting_structure": "a calculated one from the Alexandria database"}, "values": {"magnetic_order": "antiferromagnetic", "kind_of_order_is_decided_in_this_method": true, "net_moment_μB_per_formula_unit": 0.0, "site_moments_μB": {"Cr": [2.6, -2.6]}, "with_spin_orbit": {"sizes_of_spin_moments_μB": {"Cr": 2.59}}, "without_it_on_the_same_k_points": {"sizes_of_spin_moments_μB": {"Cr": 2.6}}, "list_of_orders": [{"order": "the ground state's order (spins opposed in all of the Cr–Cr pairs at 2.62 Å, all at 2.71 Å and all at 2.81 Å)", "energy_meV_per_magnetic_atom": -351}, {"order": "spins opposed in all of the Cr–Cr pairs at 2.62 Å, all at 2.71 Å and none at 2.81 Å", "energy_meV_per_magnetic_atom": -272}, {"order": "spins opposed in none of the Cr–Cr pairs at 2.62 Å, all at 2.71 Å and all at 2.81 Å", "energy_meV_per_magnetic_atom": -223}, {"order": "spins opposed in all of the Cr–Cr pairs at 2.62 Å, none at 2.71 Å and all at 2.81 Å", "energy_meV_per_magnetic_atom": -201}, {"order": "parallel spins", "energy_meV_per_magnetic_atom": 0}]}, "ground_state": {"method": "r²SCAN", "program": "dft", "energy_above_hull_meV_per_atom": 33}, "notes_on_the_results": {"notes": ["By their coarse meshes of k-points, the list's energies can be several meV off.", "Another structure of this formula, one from our own calculations in space group Cmcm, lies 14 meV per atom below the crystal.", "Spins are opposed in all of the Cr–Cr pairs at 2.62 Å and in all at 2.71 Å.", "This is the lowest state found from 26 collinear starts. The list's distances and energies, per Cr, are from rougher runs with fewer k-points, on one structure close to the final one. With the two compared states relaxed and with the full k-points, this state lies 329 meV per Cr below parallel spins. The list leaves out further states, from −184 up."]}}